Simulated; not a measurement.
{"formula": "Ba3YIrO6", "space_group": "R-3c", "property": "electric field gradients and quadrupole couplings", "method": {"name": "r²SCAN", "program": "dft", "known_error": "These runs use's own PAW data, which differ from the ground state's."}, "notes": ["The gradients are for atoms at rest. Vzz is the tensor's principal value of largest size. A coupling is the size of eQVzz/h, for the isotope's tabulated quadrupole moment Q (Stone, IAEA, INDC(NDS)-0833, 2021).", "Spin–orbit coupling is left out, which can move the gradients at and beside Ir. In our tests it moved some heavy elements' by next to nothing, and Bi's in Bi₂Se₃ by over half.", "The remaining notes are on the crystal's structure and ground state.", "In our tests on compounds of Rh, Ir, Pd, Pt or Au with oxygen or a halogen, the gap in r²SCAN was typically 30 to 50% narrower than HSE06's, which may itself be too wide.", "With spin–orbit coupling a gap in r²SCAN is usually too narrow, so it needn't be nearer the real one than the gap without."], "values": {"sites": {"Ba": {"Vzz_1e21_V_per_m2": 11.2, "asymmetry": 0.39, "isotope": "137Ba", "quadrupole_coupling_size_MHz": 63.8, "highest_NQR_line_MHz": 32.7}, "Y": {"Vzz_1e21_V_per_m2": -16.1, "asymmetry": 0.0}, "Ir": {"Vzz_1e21_V_per_m2": 3.94, "asymmetry": 0.0, "Vzz_axis": "along c", "isotope": "191Ir", "quadrupole_coupling_size_MHz": 77.8, "highest_NQR_line_MHz": 38.9}, "O": {"Vzz_1e21_V_per_m2": 8.51, "asymmetry": 0.07, "isotope": "17O", "quadrupole_coupling_size_MHz": 5.27, "highest_NQR_line_MHz": 1.58}}}, "structure": {"cell": {"a": 10.286, "c": 11.64}, "sites": [["Ba", "18e", 0.3675, 0, 0.25], ["Y", "6a", 0, 0, 0.25], ["Ir", "6b", 0, 0, 0], ["O", "36f", 0.0184, 0.1684, 0.3857]], "relaxed_in": "r²SCAN", "starting_structure": "a guess, made by putting other elements into another crystal's structure, and relaxing or resizing it with learned potentials"}, "ground_state": {"method": "r²SCAN", "program": "dft", "energy_above_hull_meV_per_atom": 0, "magnetic_order": "none"}, "notes_on_the_results": {"notes": ["By Löwdin's projections in the DFT code, Ir's d orbitals hold 7.36 electrons, and dxy + dx²−y² − (dxz + dyz)/2 − dz² is +0.18, with z along the axis of Vzz. These counts move charge from anions to cations, so they compare only between sites with like neighbours, and to about 0.03 electron. A positive imbalance makes Vzz more positive, but uneven p orbitals, which aren't counted, often outweigh it.", "The gradient at Ir is less sure than the known error says."]}, "run_times": {"this_property": ["r²SCAN single point with electric field gradients (22 atoms, 112 k-points): 18 s on 4 vCPUs (Intel Xeon).", "r²SCAN single point (22 atoms, 112 k-points): 26 s on 4 vCPUs (AMD EPYC).", "Together these used 2.9 vCPU-minutes."]}}